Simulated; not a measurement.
{"formula": "BaMg2Zn2Sn2", "space_group": "R-3m", "property": "electric field gradients and quadrupole couplings", "method": {"name": "r²SCAN", "program": "dft", "known_error": "In our tests on 74 crystals, 83 quadrupole couplings of various elements lay typically 10% from the measured ones, and within 25% four times in five, though small ones can be far off."}, "notes": ["The gradients are for atoms at rest. Vzz is the tensor's principal value of largest size. A coupling is the size of eQVzz/h, for the isotope's tabulated quadrupole moment Q (Stone, IAEA, INDC(NDS)-0833, 2021).", "Spin–orbit coupling is left out, which can move the gradients at and beside Sn. In our tests it moved some heavy elements' by next to nothing, and Bi's in Bi₂Se₃ by over half."], "caution": "Some of these results are doubtful; see the notes after them.", "structure": {"cell": {"a": 4.701, "c": 27.41}, "sites": [["Ba", "3a", 0, 0, 0], ["Mg", "6c", 0, 0, 0.1399], ["Zn", "6c", 0, 0, 0.4523], ["Sn", "6c", 0, 0, 0.2491]], "relaxed_in": "r²SCAN", "starting_structure": "a calculated one from the Alexandria database"}, "values": {"sites": {"Ba": {"Vzz_1e21_V_per_m2": -1.22, "asymmetry": 0.0, "isotope": "137Ba", "quadrupole_coupling_size_MHz": 6.93, "highest_NQR_line_MHz": 3.47}, "Mg": {"Vzz_1e21_V_per_m2": 0.12, "asymmetry": 0.0, "isotope": "25Mg", "quadrupole_coupling_size_MHz": 0.599, "highest_NQR_line_MHz": 0.18}, "Zn": {"Vzz_1e21_V_per_m2": -1.4, "asymmetry": 0.0, "Vzz_axis": "along c (towards a neighbouring Zn)", "isotope": "67Zn", "quadrupole_coupling_size_MHz": 4.13, "highest_NQR_line_MHz": 1.24}, "Sn": {"Vzz_1e21_V_per_m2": -6.32, "asymmetry": 0.0}}}, "ground_state": {"method": "r²SCAN", "program": "dft", "energy_above_hull_meV_per_atom": 91, "magnetic_order": "none"}, "notes_on_the_results": {"notes": ["At Ba, Mg and Sn, a coarser mesh of k-points may change the gradient by up to a quarter, or by 0.04 × 10²¹ V/m² where it is small."]}, "run_times": {"this_property": ["r²SCAN single point with electric field gradients, 2 runs (7 atoms): 9 s (1,323 k-points) and 15 s (2,700 k-points) on 16 vCPUs (AMD EPYC)."]}}